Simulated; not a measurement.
{"formula": "Ca2RhIr3Ge4", "space_group": "P-4m2", "property": "Bader charges", "method": {"name": "r²SCAN, with Bader's analysis of the density", "program": "our DFT code", "known_error": "In our tests on over 100 crystals, our DFT code's and VASP's mean charges of an element differed by 0.01 e in the median, and by about 0.3 e at most, in perchlorates, where our DFT code's match a calculation with all the electrons."}, "notes": ["Sites are numbered by element in the order of the structure's list, and are given only where an element's atoms differ by 0.05 e or more.", "A Bader charge is not an oxidation state: in a salt it's usually smaller, and in an alloy it also counts how the atoms share the space.", "Our own script averages the atoms' charges, and gives any maximum of the density on a bond between two like atoms of a non-metal or metalloid to those atoms.", "Electrons between the atoms, as in an electride, count as an atom's unless the density has a maximum there.", "The values leave out spin–orbit coupling."], "values": {"mean_charges_e": {"Ca": 1.45, "Rh": -0.56, "Ir": -1.2, "Ge": 0.31}, "charges_of_unlike_sites_e": {"Ir1": -0.95, "Ir2": -1.32, "Ge1": 0.4, "Ge2": 0.4, "Ge3": 0.22}, "mean_basin_volumes_Å3": {"Ca": 13.1, "Rh": 19.3, "Ir": 24.0, "Ge": 15.5}}, "structure": {"cell": {"a": 4.21, "c": 10.124}, "sites": [["Ca", "2g", 0, 0.5, 0.2494], ["Rh", "1a", 0, 0, 0], ["Ir", "1b", 0.5, 0.5, 0], ["Ir", "2g", 0, 0.5, 0.6294], ["Ge", "1c", 0.5, 0.5, 0.5], ["Ge", "1d", 0, 0, 0.5], ["Ge", "2g", 0, 0.5, 0.8724]], "relaxed_in": "r²SCAN", "starting_structure": "a calculated one from the Alexandria database"}, "ground_state": {"method": "r²SCAN", "program": "our DFT code", "energy_above_hull_meV_per_atom": 44, "magnetic_order": "none"}, "run_times": {"this_property": ["Our DFT code, r²SCAN single point with Bader charges (10 atoms, 486 k-points): 43 s on 4 vCPUs (AMD EPYC)."]}}